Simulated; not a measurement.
{"material": "BaSnO₃/Y₀.₅Bi₀.₅Sc₀.₂₅Lu₀.₇₅O₃ on BaSnO₃(001)", "family": "junctions of perovskite oxides", "design": {"substrate": "BaSnO3", "face": "001", "first": "BaSnO3", "second": "Y0.5Bi0.5Sc0.25Lu0.75O3"}, "junction": "BaSnO₃/Y₀.₅Bi₀.₅Sc₀.₂₅Lu₀.₇₅O₃ on BaSnO₃(001)", "structure": "perovskite", "substrate": "BaSnO₃", "face": "(001)", "method": {"program": "dft", "version": "0.2.0 for most permittivities and relaxations of superlattices", "settings": "PAW at 520 eV. Each layer is relaxed in r²SCAN as a strained bulk crystal. Its band edges are those of a dielectric-dependent hybrid, which is PBE0 with its share of exact exchange set once to the inverse of the layer's electronic permittivity in r²SCAN. r²SCAN adds the shifts from a finer k-mesh and from spin–orbit coupling. The potentials at the atoms of an r²SCAN superlattice line up the two layers, whose middles are held while the interfaces relax, and the barriers are the mean of its two interfaces'."}, "check_against_measurements": {"summary": "The barrier for holes was compared with five measured junctions (Schafranek et al., 2011; Treske et al., 2015; Baniecki et al., 2017; Kim et al., 2019; Hoffmann et al., 2026), which are too few for a verdict. Two of the five are photoemission values that their authors think 0.3 and 0.4 eV too small, and two more junctions were left out since laboratories disagree. Its mean error was 0.58 eV in a value, more than the measured values' mean size of 0.34 eV, and 0.43 eV in a change between two junctions, which beats predicting no change (0.73 eV) only through one of the five. Two barriers calculated as 1.1 eV were measured as 0.16 and 0.30 eV, and one calculated as −0.54 eV as 0.15 eV. HSE06, which hadn't been chosen beforehand, did better on the same five, with 0.37 eV in a value and 0.16 eV in a change. The barrier for electrons did worse than predicting no change, with a mean error of 1.2 eV on six junctions, whose values were derived from valence offsets and gaps, or from tunnelling fits that their authors call underestimates (Kim et al., 2017 and 2019; Cho et al., 2021). Alloys and the gaps are unchecked.", "properties": {"barrier for holes": {"bar": "missed, with too few cases, an error in a change of 0.43 eV, against a bar of 0.35 and 0.73 for predicting no change, and an error in a value of 0.58 eV, against a bar of 0.17", "least_change_taken_as_resolved": "0.75 eV"}}, "failed": {"barrier for electrons": "an error in a change of 0.83 eV, against a bar of 0.13 and 0.27 for predicting no change"}}, "warnings": "An alloy is one small ordered cell, the interfaces are undoped, and the atoms don't vibrate. Whether a layer could be grown, or would relax its strain, separate or take another structure, is untested. Each bulk layer keeps a centre of inversion, so a ferroelectric is calculated unpolarised. The superlattice's free planes can polarise. In five junctions with a titanate, barring their moves in the plane changed the r²SCAN line-up by up to 0.05 eV. Relaxed in the DFT code's r²SCAN, eleven alloys' lattice constants lay from 0.1% below to 0.8% above the interpolated ones, so an alloy's strains can be out by that much. Two B cations in equal amounts are in rock-salt order, whose gap may be far from a random alloy's. The layers share an AO plane at one interface and a BO₂ plane at the other, and the barriers are the mean of the two. Those planes leave no charge even where the cations' valences differ, so any electron gas is left out.", "definitions": "The barrier for electrons is the second layer's conduction edge less the first's, and that for holes is the first's valence edge less the second's. Of the four methods, the last is the result, and the only one that the check against measurements speaks of. The substrate only sets the lattice in the plane. Strain is positive under tension, against a lattice that in an alloy is interpolated linearly between calculated ones.", "barriers_from_the_first_layer_into_the_second_eV": {"r²SCAN": {"electrons": 3.203, "holes": -1.044}, "HSE06": {"electrons": 3.279, "holes": -1.347}, "dielectric-dependent hybrid": {"electrons": 3.25, "holes": -1.451}, "that hybrid with spin–orbit coupling": {"electrons": 2.578, "holes": -1.47}}, "calculated_alignment": "staggered (type II)", "layers": [{"material": "BaSnO₃", "is_an_ordered_model_of_an_alloy": false, "strains_along_the_cell_vectors_in_the_plane_percent": [0.0, 0.0], "principal_strains_in_the_plane_percent": [0.0, 0.0], "strain_along_the_growth_percent": 0.01, "mean_bonds_A": {"Sn–O": 2.066}, "mean_B_O_B_angles_degrees": {"in the plane": 180.0, "across the plane": 180.0}, "electronic_permittivity_r2scan": 4.35, "share_of_exact_exchange": 0.23, "orbitals_of_the_edges_r2scan": {"valence": {"O 2p": 1.0}, "conduction": {"O 2s": 0.264, "Sn 5s": 0.685, "Ba 5s": 0.006, "Ba 6s": 0.045}}, "gap_eV": {"r²SCAN": 1.566, "HSE06": 2.514, "dielectric-dependent hybrid": 3.029, "that hybrid with spin–orbit coupling": 3.031}, "structure_before_relaxing_A": {"symbols": ["O", "O", "O", "O", "O", "O", "O", "O", "O", "O", "O", "O", "Sn", "Sn", "Sn", "Sn", "Ba", "Ba", "Ba", "Ba"], "cell": [[5.842, 0.0, 0.0], [0.0, 5.842, 0.0], [0.0, 0.0, 8.262]], "positions": [[1.31445, 1.60655, -0.206546], [4.23545, 1.31445, 0.206546], [1.60655, 4.52755, -0.206546], [4.52755, 4.23545, 0.206546], [0.292106, 0.0, 2.0655], [2.628894, 2.921, 2.0655], [1.31445, 1.60655, 4.337546], [4.23545, 1.31445, 3.924454], [1.60655, 4.52755, 4.337546], [4.52755, 4.23545, 3.924454], [-0.292106, 0.0, 6.1965], [3.213106, 2.921, 6.1965], [0.0, 0.0, 0.0], [2.921, 2.921, 0.0], [0.0, 0.0, 4.131], [2.921, 2.921, 4.131], [2.921, 0.0, 2.0655], [0.0, 2.921, 2.0655], [2.921, 0.0, 6.1965], [0.0, 2.921, 6.1965]]}, "structure_after_relaxing_A": {"symbols": ["O", "O", "O", "O", "O", "O", "O", "O", "O", "O", "O", "O", "Sn", "Sn", "Sn", "Sn", "Ba", "Ba", "Ba", "Ba"], "cell": [[5.842, 0.0, 0.0], [0.0, 5.842, 0.0], [0.0, 0.0, 8.262715]], "positions": [[1.460458, 1.460565, 8.26254], [4.381458, 1.460435, 0.000175], [1.460542, 4.381565, 8.26254], [4.381542, 4.381435, 0.000175], [0.000294, 3.1e-05, 2.065679], [2.920706, 2.921031, 2.065679], [1.460458, 1.460565, 4.131533], [4.381458, 1.460435, 4.131183], [1.460542, 4.381565, 4.131533], [4.381542, 4.381435, 4.131183], [5.841706, -3.1e-05, 6.197037], [2.921294, 2.920969, 6.197037], [0.0, 0.0, 0.0], [2.921, 2.921, 0.0], [0.0, 0.0, 4.131358], [2.921, 2.921, 4.131358], [2.921014, 0.000143, 2.065679], [-1.4e-05, 2.921143, 2.065679], [2.920986, -0.000143, 6.197037], [1.4e-05, 2.920857, 6.197037]]}}, {"material": "Y₀.₅Bi₀.₅Sc₀.₂₅Lu₀.₇₅O₃", "is_an_ordered_model_of_an_alloy": true, "strains_along_the_cell_vectors_in_the_plane_percent": [1.2, 1.2], "principal_strains_in_the_plane_percent": [1.2, 1.2], "strain_along_the_growth_percent": -1.01, "mean_bonds_A": {"Sc–O": 2.15, "Lu–O": 2.219}, "mean_B_O_B_angles_degrees": {"in the plane": 139.0, "across the plane": 133.9}, "electronic_permittivity_r2scan": 4.89, "share_of_exact_exchange": 0.205, "orbitals_of_the_edges_r2scan": {"valence": {"O 2p": 0.803, "Lu 4f": 0.044, "Bi 6s": 0.143}, "conduction": {"O 2s": 0.097, "O 2p": 0.181, "Lu 6s": 0.016, "Lu 5d": 0.097, "Y 5s": 0.043, "Y 4d": 0.041, "Bi 6s": 0.005, "Bi 6p": 0.512}}, "gap_eV": {"r²SCAN": 3.725, "HSE06": 4.446, "dielectric-dependent hybrid": 4.829, "that hybrid with spin–orbit coupling": 4.14}, "structure_before_relaxing_A": {"symbols": ["O", "O", "O", "O", "O", "O", "O", "O", "O", "O", "O", "O", "Sc", "Lu", "Lu", "Lu", "Y", "Bi", "Y", "Bi"], "cell": [[5.842, 0.0, 0.0], [0.0, 5.842, 0.0], [0.0, 0.0, 8.106007]], "positions": [[1.31445, 1.60655, -0.202657], [4.23545, 1.31445, 0.202657], [1.60655, 4.52755, -0.202657], [4.52755, 4.23545, 0.202657], [0.292091, 0.0, 2.026502], [2.628909, 2.921, 2.026502], [1.31445, 1.60655, 4.25566], [4.23545, 1.31445, 3.850347], [1.60655, 4.52755, 4.25566], [4.52755, 4.23545, 3.850347], [-0.292091, 0.0, 6.079506], [3.213091, 2.921, 6.079506], [0.0, 0.0, 0.0], [2.921, 2.921, 0.0], [0.0, 0.0, 4.053004], [2.921, 2.921, 4.053004], [2.921, 0.0, 2.026502], [0.0, 2.921, 2.026502], [2.921, 0.0, 6.079506], [0.0, 2.921, 6.079506]]}, "structure_after_relaxing_A": {"symbols": ["O", "O", "O", "O", "O", "O", "O", "O", "O", "O", "O", "O", "Sc", "Lu", "Lu", "Lu", "Y", "Bi", "Y", "Bi"], "cell": [[5.842, 0.0, 0.0], [0.0, 5.842, 0.0], [-0.034075, -0.010046, 8.081506]], "positions": [[1.048494, 1.76304, 7.542064], [3.989733, 1.028243, 0.484165], [1.818192, 4.803711, 7.597341], [4.759431, 4.068914, 0.539442], [0.790983, 0.23368, 1.964912], [2.132431, 3.333359, 2.012757], [1.087456, 1.807803, 4.650316], [3.90931, 1.022719, 3.521591], [1.898615, 4.809235, 4.559914], [4.720468, 4.024151, 3.43119], [5.016942, -0.243725, 6.116593], [3.675493, 2.498595, 6.068748], [0.0, -0.0, -0.0], [2.921, 2.921, -0.0], [-0.017038, -0.005023, 4.040753], [2.903962, 2.915977, 4.040753], [2.936511, -0.270394, 1.990005], [-0.070306, 2.730861, 1.980204], [2.871414, 0.260348, 6.0915], [0.036231, 3.101094, 6.101302]]}}], "superlattice": {"thicknesses_A": {"BaSnO₃": 22.7, "Y₀.₅Bi₀.₅Sc₀.₂₅Lu₀.₇₅O₃": 26.3}, "atoms_held": [1, 3, 6, 8, 11, 14, 17, 20, 23, 26, 29, 31, 34, 36, 39, 42, 45, 48, 51, 53, 56, 59, 63, 66, 70, 73, 76, 79, 82, 85, 89, 92, 95, 98, 102, 105, 108, 111, 115, 118], "structure_before_relaxing_A": {"symbols": ["O", "O", "O", "O", "O", "O", "O", "O", "O", "O", "O", "O", "O", "O", "O", "O", "O", "O", "O", "O", "O", "O", "O", "O", "O", "O", "O", "O", "O", "O", "O", "O", "O", "Sn", "Sn", "Sn", "Sn", "Sn", "Sn", "Sn", "Sn", "Sn", "Sn", "Sn", "Ba", "Ba", "Ba", "Ba", "Ba", "Ba", "Ba", "Ba", "Ba", "Ba", "Ba", "O", "O", "O", "O", "O", "O", "O", "O", "O", "O", "O", "O", "O", "O", "O", "O", "O", "O", "O", "O", "O", "O", "O", "O", "O", "O", "O", "O", "O", "O", "O", "O", "O", "O", "O", "O", "O", "O", "O", "Sc", "Sc", "Sc", "Lu", "Lu", "Lu", "Lu", "Lu", "Lu", "Lu", "Lu", "Lu", "Lu", "Y", "Y", "Y", "Bi", "Bi", "Bi", "Y", "Y", "Y", "Y", "Bi", "Bi", "Bi"], "cell": [[5.842, 0.0, 0.0], [0.0, 5.842, 0.0], [-0.110744, -0.032649, 48.987361]], "positions": [[1.349714, 1.427915, 48.987185], [1.460458, 1.460565, 8.26254], [1.460458, 1.460565, 16.525255], [4.381458, 1.460435, 8.26289], [4.381458, 1.460435, 16.525605], [1.349798, 4.348915, 48.987185], [1.460542, 4.381565, 8.26254], [1.460542, 4.381565, 16.525255], [4.381542, 4.381435, 8.26289], [4.381542, 4.381435, 16.525605], [0.000294, 3.1e-05, 2.065679], [0.000294, 3.1e-05, 10.328394], [0.000294, 3.1e-05, 18.591109], [2.920706, 2.921031, 2.065679], [2.920706, 2.921031, 10.328394], [2.920706, 2.921031, 18.591109], [1.460458, 1.460565, 4.131533], [1.460458, 1.460565, 12.394248], [1.460458, 1.460565, 20.656963], [4.381458, 1.460435, 4.131183], [4.381458, 1.460435, 12.393898], [4.381458, 1.460435, 20.656613], [1.460542, 4.381565, 4.131533], [1.460542, 4.381565, 12.394248], [1.460542, 4.381565, 20.656963], [4.381542, 4.381435, 4.131183], [4.381542, 4.381435, 12.393898], [4.381542, 4.381435, 20.656613], [-0.000294, -3.1e-05, 6.197037], [-0.000294, -3.1e-05, 14.459752], [2.921294, 2.920969, 6.197037], [2.921294, 2.920969, 14.459752], [2.921294, 2.920969, 22.722467], [-0.0, 0.0, -0.0], [-0.0, 0.0, 8.262715], [-0.0, 0.0, 16.52543], [2.921, 2.921, 8.262715], [2.921, 2.921, 16.52543], [-0.0, 0.0, 4.131358], [-0.0, 0.0, 12.394073], [-0.0, 0.0, 20.656788], [2.921, 2.921, 4.131358], [2.921, 2.921, 12.394073], [2.921, 2.921, 20.656788], [2.921014, 0.000143, 2.065679], [2.921014, 0.000143, 10.328394], [2.921014, 0.000143, 18.591109], [-1.4e-05, 2.921143, 2.065679], [-1.4e-05, 2.921143, 10.328394], [-1.4e-05, 2.921143, 18.591109], [2.920986, -0.000143, 6.197037], [2.920986, -0.000143, 14.459752], [1.4e-05, 2.920857, 6.197037], [1.4e-05, 2.920857, 14.459752], [1.4e-05, 2.920857, 22.722467], [1.07405, 1.770574, 24.203401], [1.039975, 1.760528, 32.284907], [1.0059, 1.750482, 40.366413], [3.981214, 1.025731, 25.227008], [3.947139, 1.015685, 33.308514], [3.913064, 1.005639, 41.39002], [3.989733, 1.028243, 0.484165], [1.843748, 4.811245, 24.258678], [1.809673, 4.801199, 32.340184], [1.775598, 4.791153, 40.42169], [4.750912, 4.066402, 25.282285], [4.716837, 4.056356, 33.363791], [4.682762, 4.04631, 41.445297], [4.759431, 4.068914, 0.539442], [0.782464, 0.231168, 26.707755], [0.748389, 0.221122, 34.789261], [0.714314, 0.211076, 42.870767], [2.123912, 3.330847, 26.7556], [2.089837, 3.320801, 34.837106], [2.055762, 3.310755, 42.918612], [1.078937, 1.805291, 29.393159], [1.044862, 1.795245, 37.474665], [1.010787, 1.785199, 45.556171], [3.900791, 1.020207, 28.264434], [3.866716, 1.010161, 36.34594], [3.832641, 1.000115, 44.427446], [1.890096, 4.806723, 29.302757], [1.856021, 4.796677, 37.384263], [1.821946, 4.786631, 45.465769], [4.711949, 4.021639, 28.174033], [4.677874, 4.011593, 36.255539], [4.643799, 4.001547, 44.337045], [5.042498, 5.605809, 22.77793], [5.008423, 5.595763, 30.859436], [4.974348, 5.585717, 38.940942], [4.940273, 5.575671, 47.022448], [3.666974, 2.496083, 30.811591], [3.632899, 2.486037, 38.893097], [3.598824, 2.475991, 46.974603], [-0.008519, -0.002512, 24.742843], [-0.042594, -0.012558, 32.824349], [-0.076669, -0.022604, 40.905855], [2.912481, 2.918488, 24.742843], [2.878406, 2.908442, 32.824349], [2.844331, 2.898396, 40.905855], [2.921, 2.921, 0.0], [-0.025557, -0.007535, 28.783596], [-0.059632, -0.017581, 36.865102], [-0.093707, -0.027627, 44.946608], [2.895443, 2.913465, 28.783596], [2.861368, 2.903419, 36.865102], [2.827293, 2.893373, 44.946608], [2.927992, 5.569094, 26.732848], [2.893917, 5.559048, 34.814354], [2.859842, 5.549002, 42.89586], [5.763175, 2.728349, 26.723047], [5.7291, 2.718303, 34.804553], [5.695025, 2.708257, 42.886059], [2.89697, 0.267882, 22.752837], [2.862895, 0.257836, 30.834343], [2.82882, 0.24779, 38.915849], [2.794745, 0.237744, 46.997355], [0.027712, 3.098582, 30.844145], [-0.006363, 3.088536, 38.925651], [-0.040438, 3.07849, 47.007157]]}, "structure_after_relaxing_A": {"symbols": ["O", "O", "O", "O", "O", "O", "O", "O", "O", "O", "O", "O", "O", "O", "O", "O", "O", "O", "O", "O", "O", "O", "O", "O", "O", "O", "O", "O", "O", "O", "O", "O", "O", "Sn", "Sn", "Sn", "Sn", "Sn", "Sn", "Sn", "Sn", "Sn", "Sn", "Sn", "Ba", "Ba", "Ba", "Ba", "Ba", "Ba", "Ba", "Ba", "Ba", "Ba", "Ba", "O", "O", "O", "O", "O", "O", "O", "O", "O", "O", "O", "O", "O", "O", "O", "O", "O", "O", "O", "O", "O", "O", "O", "O", "O", "O", "O", "O", "O", "O", "O", "O", "O", "O", "O", "O", "O", "O", "O", "Sc", "Sc", "Sc", "Lu", "Lu", "Lu", "Lu", "Lu", "Lu", "Lu", "Lu", "Lu", "Lu", "Y", "Y", "Y", "Bi", "Bi", "Bi", "Y", "Y", "Y", "Y", "Bi", "Bi", "Bi"], "cell": [[5.842, 0.0, 0.0], [0.0, 5.842, 0.0], [-0.110744, -0.032649, 48.987361]], "positions": [[0.978899, 1.677678, 48.575289], [1.460458, 1.460565, 8.26254], [1.420739, 1.483162, 16.523657], [4.381458, 1.460435, 8.26289], [4.346633, 1.425718, 16.546612], [1.601901, 4.768008, 48.53677], [1.460542, 4.381565, 8.26254], [1.481275, 4.401467, 16.492075], [4.381542, 4.381435, 8.26289], [4.401327, 4.343797, 16.543816], [0.158133, 0.01592, 2.043053], [0.000294, 3.1e-05, 10.328394], [0.037588, -0.054291, 18.604763], [2.779683, 2.940572, 2.123696], [2.920706, 2.921031, 10.328394], [2.845844, 2.920272, 18.596578], [1.485513, 1.408266, 4.222573], [1.460458, 1.460565, 12.394248], [1.672659, 1.175814, 20.853704], [4.398298, 1.457355, 4.10327], [4.381458, 1.460435, 12.393898], [4.525976, 1.593885, 20.488127], [1.415405, 4.336284, 4.230066], [1.460542, 4.381565, 12.394248], [1.257482, 4.173544, 20.682013], [4.366096, 4.387411, 4.10322], [4.381542, 4.381435, 12.393898], [4.09392, 4.595427, 20.76947], [-0.043181, -0.00363, 6.210041], [-0.000294, -3.1e-05, 14.459752], [2.959341, 2.91463, 6.206849], [2.921294, 2.920969, 14.459752], [3.108972, 2.557497, 22.644588], [-0.08867, 0.010726, -0.076995], [0.0, 0.0, 8.262715], [-0.003847, -0.00989, 16.528723], [2.921, 2.921, 8.262715], [2.908295, 2.914635, 16.52284], [0.006838, -0.018393, 4.139174], [0.0, 0.0, 12.394073], [-0.018363, -0.011813, 20.685785], [2.905494, 2.907551, 4.152947], [2.921, 2.921, 12.394073], [2.906583, 2.90396, 20.658504], [2.904076, -0.03003, 2.153793], [2.921014, 0.000143, 10.328394], [2.909491, -0.008069, 18.609964], [-0.00234, 2.861211, 2.169501], [-1.4e-05, 2.921143, 10.328394], [-0.01346, 2.915795, 18.539771], [2.922618, -0.008439, 6.212954], [2.920986, -0.000143, 14.459752], [-0.005905, 2.911378, 6.215389], [1.4e-05, 2.920857, 14.459752], [-0.017409, 2.998496, 22.677038], [1.023794, 1.890953, 24.635452], [1.039975, 1.760528, 32.284907], [1.015902, 1.745411, 40.34883], [4.012958, 1.021634, 24.949465], [3.947139, 1.015685, 33.308514], [3.932467, 1.02639, 41.379915], [4.028311, 1.058749, 0.145], [1.974458, 4.904127, 24.154769], [1.809673, 4.801199, 32.340184], [1.770584, 4.788125, 40.404029], [4.793455, 4.114834, 25.176235], [4.716837, 4.056356, 33.363791], [4.654968, 4.078517, 41.466255], [4.818328, 4.035734, 0.124351], [0.868221, 0.174904, 26.732518], [0.748389, 0.221122, 34.789261], [0.76278, 0.22589, 42.838404], [2.150905, 3.422163, 26.750273], [2.089837, 3.320801, 34.837106], [2.042768, 3.324856, 42.900293], [1.123739, 1.817602, 29.3944], [1.044862, 1.795245, 37.474665], [1.128389, 1.70085, 45.645538], [3.962361, 1.112627, 28.141902], [3.866716, 1.010161, 36.34594], [3.899717, 1.031447, 44.379271], [1.854249, 4.788462, 29.384752], [1.856021, 4.796677, 37.384263], [1.866664, 4.794716, 45.449314], [4.63327, 4.163691, 28.061352], [4.677874, 4.011593, 36.255539], [4.675346, 4.004136, 44.34465], [5.43151, 5.892596, 22.697396], [5.002855, 5.611376, 30.851867], [4.974348, 5.585717, 38.940942], [4.988983, 5.581149, 46.932161], [3.684229, 2.50492, 30.803279], [3.632899, 2.486037, 38.893097], [3.572884, 2.523502, 46.920444], [0.200855, 0.029215, 24.787138], [-0.042594, -0.012558, 32.824349], [-0.059616, -0.014203, 40.891296], [2.891807, 2.940664, 24.764404], [2.878406, 2.908442, 32.824349], [2.833413, 2.902501, 40.898547], [2.957573, 2.972302, -0.021849], [-0.000152, 0.014212, 28.773307], [-0.059632, -0.017581, 36.865102], [-0.024891, -0.007838, 44.885956], [2.941838, 2.964183, 28.772904], [2.861368, 2.903419, 36.865102], [2.805565, 2.898342, 44.912084], [3.083375, 5.591869, 26.665282], [2.893917, 5.559048, 34.814354], [2.906822, 5.552404, 42.879465], [5.854071, 2.759522, 26.63031], [5.7291, 2.718303, 34.804553], [5.665147, 2.717161, 42.871967], [3.183956, 0.264785, 22.75883], [2.852751, 0.271372, 30.854168], [2.82882, 0.24779, 38.915849], [2.762281, 0.306809, 46.959287], [0.069478, 3.113588, 30.829691], [-0.006363, 3.088536, 38.925651], [-0.123894, 3.118892, 47.062453]]}}, "run_times": ["r²SCAN relaxation of a strained layer in the DFT code, 4 runs (20 atoms): 31 to 179 s each on 16 vCPUs (AMD EPYC, Intel Xeon).", "r²SCAN bands and permittivity of a strained layer in the DFT code, 2 runs (20 atoms): 57 to 257 s each on 16 vCPUs (AMD EPYC, Intel Xeon).", "r²SCAN, HSE06, dielectric-dependent hybrid and spin–orbit levels of a strained layer in the DFT code, 2 runs (20 atoms): 113 to 396 s each on 16 vCPUs (AMD EPYC, Intel Xeon).", "r²SCAN relaxation of the superlattice (120 atoms): 432 s on 16 vCPUs (Intel Xeon)."]}